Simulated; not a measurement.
{"formula": "MnNbF6", "space_group": "P-1", "property": "Bader charges", "method": {"name": "r²SCAN+U (U = 1.7 eV on Mn), with Bader's analysis of the density", "program": "our DFT code", "known_error": "In our tests on over 100 crystals, our DFT code's and VASP's mean charges of an element differed by 0.01 e in the median, and by about 0.3 e at most, in perchlorates, where our DFT code's match a calculation with all the electrons."}, "notes": ["A Bader charge is not an oxidation state: in a salt it's usually smaller, and in an alloy it also counts how the atoms share the space.", "Our own script averages the atoms' charges, and gives any maximum of the density on a bond between two like atoms of a non-metal or metalloid to those atoms.", "The remaining notes are on the crystal's structure and ground state.", "r²SCAN+U can choose the wrong magnetic order, or give one to a crystal that really has none."], "caution": "The crystal's structure or ground state is in some doubt; see the notes after the results.", "structure": {"cell": {"a": 5.231, "b": 5.313, "c": 5.599, "alpha": 64.14, "beta": 64.56, "gamma": 62.1}, "sites": [["Mn", "1a", 0, 0, 0], ["Nb", "1h", 0.5, 0.5, 0.5], ["F", "2i", 0.1546, 0.3672, 0.7414], ["F", "2i", 0.2592, 0.8629, 0.2631], ["F", "2i", 0.3635, 0.7398, 0.7521]], "relaxed_in": "r²SCAN+U (U = 1.7 eV on Mn)", "starting_structure": "a measured one from the Crystallography Open Database"}, "values": {"mean_charges_e": {"Mn": 1.7, "Nb": 2.75, "F": -0.74}, "mean_basin_volumes_Å3": {"Mn": 10.0, "Nb": 10.5, "F": 16.0}}, "ground_state": {"method": "r²SCAN+U", "program": "our DFT code", "energy_above_hull_meV_per_atom": 0, "magnetic_order": "antiferromagnetic", "kind_of_order_is_decided_in_this_method": false}, "notes_on_the_results": {"notes": ["The basins leave out 2% of the cell, where the density is under 0.001 electrons per bohr³.", "The remaining notes are on the crystal's structure and ground state.", "The crystal's relaxation began in space group R-3 with 8 atoms in the primitive cell, and didn't keep that symmetry.", "The magnetic order is undecided, since the lowest states are too close to rank with confidence.", "The gap depends on the order: in r²SCAN+U and on the same k-points, another state, with a net moment of 4.0 μB per formula unit, has a gap that is 0.12 eV narrower.", "The crystal has moments on Nb, which has no U, and in our tests on such compounds the gap in r²SCAN+U was typically a third of HSE06's."]}, "run_times": {"this_property": ["Our DFT code, r²SCAN+U single point with Bader charges (16 atoms, 200 k-points, spin-polarised): 58 s on 16 vCPUs (AMD EPYC)."]}}